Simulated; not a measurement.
{"material": "Pnma MoGe₂(001) on P-3m1 Ta₂C(0001)", "family": "joints between two conductors", "design": {"substrate": "Ta2C", "film": "MoGe2", "fit": 1}, "method": "One abrupt interface between two stoichiometric slabs in vacuum, at 0 K, with the film strained to the substrate. Indices are on the axes of each space group's standard setting. Each crystal was relaxed beforehand in r²SCAN+rVV10 in VASP. The learned potential PET-MAD ranked its faces and endings, and with D3 chose the arrangement, and but for magnetic metals and some other magnets set the film's thinning and inner displacements and each slab's far face, which DFT holds as they are. r²SCAN+rVV10 in our DFT code (PAW, 480 eV, dipole correction) relaxed up to 6 Å on each side of the interface, and the same atoms of each slab alone, for up to three pairs of endings. The values are those of the pair with the highest work of separation less the cost of its two cuts, which is the potential's less what the bare slabs gain in DFT.", "check_against_measurements": {"summary": "The works were compared with published values for 30 pairs. The 6 pairs of solid elements, whose values rest on estimated surface energies, were 0.27 J/m² off (root mean square), but the 24 of a metal on a carbide, nitride or boride, mostly measured as liquid drops and then raised by 28% (the median by which the solid metals' calculated surface energies exceed their liquids' measured surface tensions), were 1.3 J/m² too high on average, and their differences hardly beat predicting none (1.15 against 1.26 J/m²). The work functions of 41 faces, nearly all of elements, were 0.31 eV off, and 0.11 eV too low on average. Works between other compounds, and the distance, are unchecked. About a fifth of the library was added after this comparison: most of its magnets, ordered alloys and semimetals, every crystal of over 24 atoms, and those with Pr, Nd or a noble gas.", "properties": {"work of separation": {"bar": "missed, with an error in a change of 1.18 J/m², against a bar of 0.45 and 1.44 for predicting no change", "least_change_taken_as_resolved": "1.45 J/m²"}, "contact potential": {"bar": "missed, with an error in a change of 0.41 eV, against a bar of 0.30 and 0.82 for predicting no change", "least_change_taken_as_resolved": "0.45 eV"}}}, "warnings": ["Nothing tests how far the two crystals would react in time, or whether this interface could be grown. Other faces, endings or oxygen contents can give very different values."], "substrate": {"formula": "Ta2C", "space_group": "P-3m1", "lattice_lengths_A": [3.103, 3.103, 4.935], "face": "(0001)", "cells_in_the_ending": 1, "outer_planes_before_relaxing": "Ta, C at 1.3 Å, Ta at 2.5 Å", "on_the_relaxed_bare_face": "each element's outermost atom lies at a depth of 0.0 Å for Ta and 1.2 Å for C", "bare_work_function_eV": 5.05}, "film": {"formula": "MoGe2", "space_group": "Pnma", "lattice_lengths_A": [6.334, 3.451, 8.56], "face": "(001)", "cells_in_the_ending": 1, "outer_planes_before_relaxing": "Ge, Mo at 0.3 Å, Mo at 1.7 Å, Ge at 2.0 Å", "on_the_relaxed_bare_face": "each element's outermost atom lies at a depth of 0.0 Å for Ge and 0.3 Å for Mo", "note": "The lattice lengths are the unstrained crystal's, and the bare levels the strained film's.", "bare_work_function_eV": 4.3}, "fit": "3 cells of MoGe₂(001) on 8 of Ta₂C(0001), with [100] along [11-20], in 66.7 Å² and 126 atoms; the film is strained by +3.8% and −2.0% in the plane and −0.2% along its normal", "values": {"work_of_separation_J_per_m2": 4.19, "shortest_distance_across_A": 2.46, "contact_potential_eV": -0.76}, "standard_errors": {}, "definitions": {"work_of_separation_J_per_m2": "The energy to part the interface into two relaxed slabs, with the film still strained.", "shortest_distance_across_A": "The shortest distance between an atom of the substrate and one of the film.", "contact_potential_eV": "The film's work function less the substrate's, on the bare faces that join."}, "search": ["the learned potential PET-MAD, with D3's dispersion, relaxed 32 placings of 2 pairs of endings, and has a work of separation of 4.39 J/m² for this one", "Ta₂C ends, before relaxing and in one cell of its face, in Ta, C at 1.3 Å, Ta at 2.5 Å", "MoGe₂ ends, before relaxing and in one cell of its face, in Ge, Mo at 0.3 Å, Mo at 1.7 Å, Ge at 2.0 Å"], "other_endings": ["in the same DFT with MoGe₂ ending in Ge, Ge at 0.7 Å, Ge at 1.5 Å, Mo at 1.8 Å, which ranks 0.61 J/m² behind: contact potential +0.08 eV and work of separation 3.59 J/m², with a bare work function of 5.13 eV for MoGe₂ and Ge–Ta nearest across (its joined cell's furthest atom, of Ge, moved 1.19 Å; less sure, for a rearranged bare slab)"], "bonding": "shortest distance across 2.46 Å (Ge–Ta, the film's atom first); contacts within 1.17 times their covalent radii and 0.7 Å of both atoms' shortest: Ge–Ta 10.5 per nm² at 2.46–2.79 Å, Mo–Ta 9.0 per nm² at 2.60–2.99 Å", "structure": {"cell_A": [[6.205, 0.0, 0.0], [0.0, 10.748, 0.0], [0.0, 0.0, 40.32]], "symbols": "Ta C Ta Ta C Ta Ta C Ta Ta C Ta Ta C Ta Ta C Ta Ta C Ta Ta C Ta Ta C Ta Ta C Ta Ta C Ta Ta C Ta Ta C Ta Ta C Ta Ta C Ta Ta C Ta Ta C Ta Ta C Ta Ta C Ta Ta C Ta Ta C Ta Ta C Ta Ta C Ta Ta C Ta Ge Ge Ge Mo Mo Ge Ge Ge Ge Mo Mo Ge Ge Ge Ge Mo Mo Ge Ge Ge Ge Mo Mo Ge Ge Ge Ge Mo Mo Ge Ge Ge Ge Mo Mo Ge Ge Ge Ge Mo Mo Ge Ge Ge Ge Mo Mo Ge Ge Ge Ge Mo Mo Ge", "substrate_atoms": 72, "positions_from_the_learned_potential_A": [[1.55, 0.9, 6.93], [0.0, 0.0, 8.2], [0.01, 1.8, 9.44], [1.55, 0.9, 11.86], [0.0, 0.0, 13.11], [0.0, 1.79, 14.36], [1.54, 0.9, 16.8], [6.2, 0.01, 18.02], [6.19, 1.78, 19.38], [4.66, 0.9, 6.93], [3.11, 0.0, 8.2], [3.11, 1.8, 9.44], [4.65, 0.9, 11.86], [3.1, -0.0, 13.11], [3.1, 1.79, 14.36], [4.66, 0.89, 16.77], [3.09, 10.72, 18.05], [3.2, 1.78, 19.16], [3.1, 3.59, 6.93], [1.56, 2.69, 8.2], [1.56, 4.48, 9.44], [3.1, 3.58, 11.86], [1.55, 2.69, 13.11], [1.55, 4.48, 14.36], [3.1, 3.58, 16.78], [1.56, 2.68, 18.08], [1.52, 4.47, 19.32], [1.55, 6.27, 6.93], [0.0, 5.38, 8.2], [0.01, 7.17, 9.44], [1.55, 6.27, 11.86], [6.21, 5.37, 13.11], [0.0, 7.17, 14.36], [1.55, 6.27, 16.78], [0.01, 5.38, 18.03], [6.2, 7.17, 19.25], [0.0, 3.59, 6.93], [4.66, 2.69, 8.2], [4.66, 4.48, 9.44], [0.0, 3.58, 11.86], [4.65, 2.69, 13.11], [4.65, 4.48, 14.36], [0.02, 3.57, 16.79], [4.7, 2.69, 18.0], [4.64, 4.52, 19.23], [4.66, 6.27, 6.93], [3.11, 5.38, 8.2], [3.11, 7.17, 9.44], [4.65, 6.27, 11.86], [3.1, 5.37, 13.11], [3.1, 7.17, 14.36], [4.64, 6.25, 16.76], [3.07, 5.37, 18.0], [3.07, 7.14, 19.3], [3.1, 8.96, 6.93], [1.56, 8.07, 8.2], [1.56, 9.86, 9.44], [3.1, 8.96, 11.86], [1.55, 8.06, 13.11], [1.55, 9.85, 14.36], [3.1, 8.95, 16.77], [1.55, 8.09, 18.03], [1.51, 9.86, 19.31], [0.0, 8.96, 6.93], [4.66, 8.07, 8.2], [4.66, 9.86, 9.44], [0.0, 8.96, 11.86], [4.65, 8.06, 13.11], [4.65, 9.85, 14.36], [0.0, 8.96, 16.76], [4.65, 8.01, 17.99], [4.67, 9.79, 19.24], [2.51, 1.8, 33.39], [4.15, 3.59, 32.66], [0.02, 1.79, 31.6], [1.87, 3.58, 31.35], [4.93, 3.58, 30.14], [2.96, 1.79, 29.77], [1.13, 3.58, 28.92], [5.63, 1.79, 28.31], [3.79, 3.57, 27.49], [1.83, 1.79, 27.14], [4.93, 1.78, 25.84], [0.7, 3.59, 25.49], [2.55, 1.78, 24.69], [4.24, 3.6, 24.07], [6.1, 1.79, 23.27], [1.83, 3.61, 22.91], [5.0, 3.43, 21.6], [2.98, 1.8, 21.64], [2.51, 5.38, 33.39], [4.15, 7.17, 32.66], [0.02, 5.37, 31.6], [1.87, 7.16, 31.35], [4.93, 7.16, 30.14], [2.96, 5.37, 29.77], [1.13, 7.16, 28.92], [5.63, 5.37, 28.31], [3.79, 7.15, 27.49], [1.83, 5.37, 27.14], [4.93, 5.38, 25.84], [0.68, 7.16, 25.46], [2.53, 5.41, 24.66], [4.26, 7.16, 24.02], [6.07, 5.37, 23.04], [1.86, 7.16, 22.79], [4.89, 7.12, 21.53], [3.08, 5.28, 21.37], [2.51, 8.96, 33.39], [4.15, 0.01, 32.66], [0.02, 8.95, 31.6], [1.87, 10.75, 31.35], [4.93, 10.74, 30.14], [2.96, 8.95, 29.77], [1.13, 10.74, 28.92], [5.63, 8.95, 28.31], [3.79, 10.74, 27.49], [1.83, 8.95, 27.14], [4.93, 8.94, 25.84], [0.7, 10.73, 25.48], [2.52, 8.92, 24.65], [4.24, 10.71, 24.06], [6.07, 8.95, 22.98], [1.83, 10.71, 22.9], [4.98, 0.17, 21.59], [3.09, 9.02, 21.33]], "relaxed_positions_A": [[1.55, 0.9, 6.93], [0.0, 0.0, 8.2], [0.01, 1.8, 9.44], [1.55, 0.9, 11.86], [0.0, 0.0, 13.11], [0.0, 1.79, 14.36], [1.56, 0.91, 16.82], [6.22, 0.02, 18.04], [6.21, 1.78, 19.45], [4.66, 0.9, 6.93], [3.11, 0.0, 8.2], [3.11, 1.8, 9.44], [4.65, 0.9, 11.86], [3.1, 0.0, 13.11], [3.1, 1.79, 14.36], [4.69, 0.9, 16.79], [3.09, 10.72, 18.06], [3.24, 1.79, 19.18], [3.1, 3.59, 6.93], [1.56, 2.69, 8.2], [1.56, 4.48, 9.44], [3.1, 3.58, 11.86], [1.55, 2.69, 13.11], [1.55, 4.48, 14.36], [3.12, 3.59, 16.79], [1.58, 2.7, 18.11], [1.53, 4.48, 19.35], [1.55, 6.27, 6.93], [0.0, 5.38, 8.2], [0.01, 7.17, 9.44], [1.55, 6.27, 11.86], [6.21, 5.37, 13.11], [0.0, 7.17, 14.36], [1.55, 6.29, 16.81], [0.02, 5.38, 18.06], [6.2, 7.19, 19.28], [0.0, 3.59, 6.93], [4.66, 2.69, 8.2], [4.66, 4.48, 9.44], [0.0, 3.58, 11.86], [4.65, 2.69, 13.11], [4.65, 4.48, 14.36], [0.05, 3.58, 16.82], [4.74, 2.71, 18.01], [4.64, 4.53, 19.25], [4.66, 6.27, 6.93], [3.11, 5.38, 8.2], [3.11, 7.17, 9.44], [4.65, 6.27, 11.86], [3.1, 5.37, 13.11], [3.1, 7.17, 14.36], [4.65, 6.26, 16.8], [3.07, 5.37, 18.01], [3.06, 7.15, 19.31], [3.1, 8.96, 6.93], [1.56, 8.07, 8.2], [1.56, 9.86, 9.44], [3.1, 8.96, 11.86], [1.55, 8.06, 13.11], [1.55, 9.85, 14.36], [3.11, 8.96, 16.8], [1.56, 8.1, 18.04], [1.51, 9.85, 19.33], [0.0, 8.96, 6.93], [4.66, 8.07, 8.2], [4.66, 9.86, 9.44], [0.0, 8.96, 11.86], [4.65, 8.06, 13.11], [4.65, 9.85, 14.36], [0.01, 8.97, 16.79], [4.65, 8.02, 18.01], [4.68, 9.81, 19.26], [2.46, 1.8, 33.39], [4.1, 3.59, 32.66], [-0.03, 1.79, 31.6], [1.82, 3.58, 31.35], [4.88, 3.58, 30.13], [2.91, 1.79, 29.76], [1.08, 3.58, 28.91], [5.58, 1.79, 28.31], [3.74, 3.57, 27.48], [1.78, 1.79, 27.14], [4.88, 1.78, 25.84], [0.63, 3.59, 25.48], [2.48, 1.78, 24.69], [4.18, 3.6, 24.06], [6.06, 1.78, 23.29], [1.74, 3.61, 22.9], [4.95, 3.43, 21.61], [2.87, 1.8, 21.61], [2.46, 5.38, 33.39], [4.1, 7.18, 32.66], [-0.03, 5.37, 31.6], [1.82, 7.17, 31.35], [4.88, 7.16, 30.13], [2.91, 5.38, 29.76], [1.08, 7.16, 28.91], [5.58, 5.37, 28.31], [3.74, 7.16, 27.48], [1.78, 5.37, 27.14], [4.88, 5.38, 25.83], [0.62, 7.16, 25.44], [2.47, 5.4, 24.66], [4.19, 7.17, 24.03], [6.02, 5.39, 23.11], [1.81, 7.17, 22.79], [4.82, 7.13, 21.55], [3.05, 5.28, 21.38], [2.46, 8.97, 33.39], [4.1, 0.01, 32.66], [-0.03, 8.95, 31.6], [1.82, 10.75, 31.35], [4.88, 10.75, 30.13], [2.91, 8.96, 29.76], [1.08, 10.75, 28.91], [5.58, 8.95, 28.31], [3.74, 10.74, 27.48], [1.78, 8.96, 27.14], [4.88, 8.94, 25.83], [0.63, 10.73, 25.47], [2.46, 8.93, 24.65], [4.18, 10.71, 24.06], [6.0, 8.93, 23.08], [1.74, 10.71, 22.89], [4.91, 0.17, 21.6], [3.05, 9.02, 21.34]], "largest_force_eV_per_A": 0.033}, "run_times": ["structure search with the learned potential PET-MAD and D3 (126 atoms): 178 s on 16 vCPUs (Intel Xeon).", "r²SCAN+rVV10 relaxation of a slab in our DFT code, 5 runs (54 to 126 atoms): 157 to 718 s each on 16 vCPUs (Intel Xeon).", "r²SCAN+rVV10 single point of a slab in our DFT code, 2 runs (126 atoms): 159 to 323 s each on 60 vCPUs (Intel Xeon).", "r²SCAN+rVV10 single point of a slab in our DFT code, 3 runs (54 to 72 atoms): 58 to 179 s each on 16 vCPUs (Intel Xeon)."]}